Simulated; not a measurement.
{"series": "CH* → C* + H* on Ir(111)", "what_changes": "the layer that covers the face", "about": "These values are gathered from the members' own records, and the series may have further members that aren't given here. A pair of members is compared in the methods that have both. The methods disagree on it if two put it in opposite orders, each by more than any stated margin, and it's otherwise too close to tell if one is within that margin. Signs are counted likewise. A percentage is null where the mean size is within the margin. Agreement between methods doesn't show that they're right.", "quantities": [{"quantity": "the top above the reactants, in eV", "methods_and_checks": ["Plane-wave PAW DFT. rev-vdW-DF2 made the structures and vibrations, from starts that learned potentials proposed, and r²SCAN+rVV10, optB88-vdW and RPBE are single points on those structures. optB88-vdW is close kin to rev-vdW-DF2, so their agreement shows little. RPBE has no dispersion, so it binds large fragments too weakly, to the slab and to each other. A star marks what is adsorbed. Energies are electronic, with no zero-point energy unless they say so. PET-MAD ran with D3 dispersion. A covered cell keeps its whole layer, and no barrier to getting through that is counted. Against 15 barriers of small molecules on Ru, Rh, Ir and NiAl, derived from measurements (three are those of functionals that match molecular beams, one of them RPBE), the mean absolute error was 0.41 eV (46% of the mean size) in rev-vdW-DF2, 0.50 (55%) in r²SCAN+rVV10, 0.35 (39%) in optB88-vdW and 0.16 (18%) in RPBE. On average rev-vdW-DF2 put the 7 from the gas 0.56 eV (77%) too low, the 5 splittings on the surface 0.29 eV (31%) too low and the 3 recombinations 0.28 eV (22%) too high. In rev-vdW-DF2, 29 differences between them of over 0.2 eV (0.87 on average) were 58% off, and 86% had the right sign. So rev-vdW-DF2 missed our pass mark (0.2 eV and 25%, with differences under 50% off and 85% right in sign). RPBE met it. Trends between faces are barely tested. No measured case had a halogen, a precursor or a large ligand, or was on Mo or a silicide. That check is of clean faces. Among spectators only two values were checked, water's binding among O on Ru and CO's barrier to burning among O on Rh (with 0.44 of a layer, against the measured 0.5), and the mean absolute error was 0.18 eV (20% of the mean size) in rev-vdW-DF2, 0.33 (37%) in r²SCAN+rVV10, 0.18 (21%) in optB88-vdW and 0.27 (30%) in RPBE. These are too few for a pass."], "members": [{"member": "none", "rev-vdW-DF2": 1.1, "r²SCAN+rVV10": 1.05, "optB88-vdW": 1.17, "RPBE": 1.17}, {"member": "N*, 4 in the cell, or 3.9 a nm²", "rev-vdW-DF2": 1.28, "r²SCAN+rVV10": 1.24, "optB88-vdW": 1.33, "RPBE": 1.33}, {"member": "CH*, 8 in the cell, or 7.8 a nm²", "rev-vdW-DF2": 1.3, "r²SCAN+rVV10": 1.27, "optB88-vdW": 1.36, "RPBE": 1.37}, {"member": "O*, 10 in the cell, or 9.7 a nm²", "note": "Its own record lists doubts. ", "rev-vdW-DF2": 1.65, "r²SCAN+rVV10": 1.58, "optB88-vdW": 1.71, "RPBE": 1.75}], "agreement": {"margin": 0.05, "all methods but RPBE": {"on_each_member's_sign": {"agree": 4, "disagree": 0}, "on_each_pair's_order": {"agree": 5, "disagree": 0, "too_close_to_tell": 1}}, "all methods": {"on_each_member's_sign": {"agree": 4, "disagree": 0}, "on_each_pair's_order": {"agree": 5, "disagree": 0, "too_close_to_tell": 1}}, "r²SCAN+rVV10 against rev-vdW-DF2": {"on_each_member's_sign": {"agree": 4, "disagree": 0}, "on_each_pair's_order": {"agree": 5, "disagree": 0, "too_close_to_tell": 1}, "mean_difference": -0.0475, "mean_absolute_difference_as_percent_of_the_mean_size": 3.6, "mean_absolute_difference_in_changes_between_members_as_percent_of_their_mean_size": 7.8}, "optB88-vdW against rev-vdW-DF2": {"on_each_member's_sign": {"agree": 4, "disagree": 0}, "on_each_pair's_order": {"agree": 5, "disagree": 0, "too_close_to_tell": 1}, "mean_difference": 0.06, "mean_absolute_difference_as_percent_of_the_mean_size": 4.5, "mean_absolute_difference_in_changes_between_members_as_percent_of_their_mean_size": 3.6}, "RPBE against rev-vdW-DF2": {"on_each_member's_sign": {"agree": 4, "disagree": 0}, "on_each_pair's_order": {"agree": 5, "disagree": 0, "too_close_to_tell": 1}, "mean_difference": 0.0725, "mean_absolute_difference_as_percent_of_the_mean_size": 5.4, "mean_absolute_difference_in_changes_between_members_as_percent_of_their_mean_size": 9.0}}}]}